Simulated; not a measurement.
{"material": "amorphous B₀.₅Ti₀.₅O₁.₅N₀.₁₇ on 4H-SiC", "family": "amorphous insulators on GaN and silicon carbide", "design": {"channel": "4H-SiC", "host": "B", "guest": "Ti", "share": 0.5, "nitrogen": 0.1}, "what": "one cell of amorphous B₀.₅Ti₀.₅O₁.₅N₀.₁₇", "formula": "Ti22B22N8O65", "method": "Quenched from the melt with the learned potential PET-MAD, which also gave the vibrations, and relaxed with its cell in r²SCAN (our DFT code). The gap with vibrations is from one snapshot, so its difference from the gap at rest is noisy. A gap is at Γ. It passes over one filled level for every 20 anions, and up to as many empty ones that are spread over fewer than ten atoms. The optical permittivity is from r²SCAN in VASP.", "check_against_measurements": {"summary": "Barriers for holes were compared with 18 photoemission values from three groups, mostly of simple oxides on GaN. A change of insulator within one group's values was 0.63 eV off, against 1.03 eV for predicting no change, but among the metal oxides alone it was hardly better than predicting no change. Barriers for electrons failed the same check (1.6 eV off, no better than no change), and oxynitrides, the interface's own dipole and the other properties are unchecked.", "properties": {"barrier for holes": {"bar": "missed, with an error in a change of 0.63 eV, where 0.5 was allowed and predicting no change gives 1.03", "least_change_taken_as_resolved": "0.65 eV"}}, "failed": {"barrier for electrons": "an error in a change of 1.63 eV, against a bar of 0.50 and 1.60 for predicting no change"}}, "known_limit": "Against 12 measured cases on GaN and SiC, ten of this method's conduction edges were within about 0.8 eV, as often high as low. MgO's was about 3 eV too low, and that of an oxide of Al and Ti 1.5 eV too high. So a change in the barrier for electrons between insulators was no better than predicting none.", "caveats": ["By our own rule, a cell is partly crystallised if its cations' strongest Bragg peak is over half a perfect crystal's. Glassy ones have 0.15 to 0.4 of it, and some lie between.", "The hybrid's gaps of these glasses can miss those of real films by about 2 eV either way. Silica's is 9.9 eV against a measured 8.9 (Afanas'ev and Stesmans, 2000), and MgO's barriers on GaN are 2.3 eV for holes and 0.1 for electrons, against a measured 1.2 and 2.8 (Supardan and colleagues, 2019)."], "quench_ps": 15.0, "partly_crystallised": false, "density_g_cm3": 2.602, "optical_permittivity_zz": 3.763, "gap_ev": {"r2scan": 3.117, "hse06": 4.097, "dielectric_dependent_pbe0": 5.007, "dielectric_dependent_pbe0_with_vibrations": 5.16}, "cations": {"B": {"anions_around": 3.0, "median_bond_angstrom": 1.377}, "Ti": {"anions_around": 5.091, "median_bond_angstrom": 1.894}}, "largest_force_left_ev_angstrom": 0.023, "structure_from_learned_potential": {"lattice_angstrom": [[11.586, 0.0, 0.0], [0.0, 11.586, 0.0], [0.0, 0.0, 11.586]], "sites_fractional": [["O", 0.6763, 0.1986, 0.0732], ["O", 0.5688, 0.3154, 0.8848], ["O", 0.5248, 0.6404, 0.1721], ["O", 0.4908, 0.4819, 0.9641], ["B", 0.3187, 0.3289, 0.7582], ["O", 0.8927, 0.3837, 0.9286], ["O", 0.6263, 0.6732, 0.9916], ["B", 0.3081, 0.2753, 0.9671], ["Ti", 0.4912, 0.3248, 0.575], ["B", 0.4058, 0.6334, 0.2021], ["O", 0.2019, 0.2284, 0.9649], ["B", 0.966, 0.7833, 0.0186], ["Ti", 0.03, 0.9829, 0.1561], ["O", 0.471, 0.6316, 0.5811], ["B", 0.7935, 0.2072, 0.3827], ["O", 0.2048, 0.9219, 0.1494], ["B", 0.1488, 0.6975, 0.4228], ["Ti", 0.6038, 0.5214, 0.0665], ["B", 0.0731, 0.0336, 0.4198], ["B", 0.9037, 0.3897, 0.3706], ["O", 0.1938, 0.5919, 0.4394], ["O", 0.5387, 0.0831, 0.8968], ["O", 0.278, 0.0247, 0.5941], ["O", 0.6853, 0.8789, 0.0958], ["Ti", 0.1428, 0.1041, 0.8893], ["Ti", 0.7619, 0.7964, 0.6789], ["O", 0.7756, 0.0491, 0.9377], ["N", 0.7936, 0.5771, 0.5336], ["O", 0.8417, 0.4113, 0.733], ["O", 0.4509, 0.696, 0.7735], ["O", 0.3303, 0.7023, 0.1444], ["B", 0.7557, 0.53, 0.4284], ["O", 0.0095, 0.4374, 0.3767], ["Ti", 0.9963, 0.8388, 0.5924], ["Ti", 0.4258, 0.9793, 0.8964], ["N", 0.3589, 0.3389, 0.8743], ["Ti", 0.183, 0.755, 0.1763], ["Ti", 0.9069, 0.994, 0.8623], ["N", 0.0154, 0.3064, 0.6816], ["O", 0.4898, 0.8412, 0.9533], ["O", 0.7526, 0.4813, 0.0391], ["O", 0.6772, 0.8468, 0.8044], ["O", 0.3816, 0.2596, 0.0602], ["O", 0.2289, 0.3457, 0.3239], ["O", 0.3487, 0.1868, 0.4882], ["B", 0.4149, 0.699, 0.6592], ["Ti", 0.2771, 0.2013, 0.3406], ["O", 0.9761, 0.5088, 0.6192], ["O", 0.4425, 0.2088, 0.2463], ["O", 0.0164, 0.8242, 0.1214], ["N", 0.832, 0.8585, 0.5253], ["O", 0.6377, 0.5555, 0.408], ["Ti", 0.6564, 0.1893, 0.9135], ["Ti", 0.5544, 0.796, 0.0925], ["O", 0.0573, 0.0399, 0.005], ["O", 0.068, 0.7446, 0.4934], ["Ti", 0.6009, 0.2467, 0.2144], ["N", 0.013, 0.1141, 0.7961], ["O", 0.6017, 0.4288, 0.6134], ["O", 0.4889, 0.8666, 0.2207], ["O", 0.3814, 0.5564, 0.2853], ["B", 0.9443, 0.4088, 0.6742], ["B", 0.7259, 0.8216, 0.4735], ["O", 0.2591, 0.9968, 0.839], ["B", 0.9689, 0.1894, 0.7066], ["O", 0.0132, 0.9893, 0.5137], ["O", 0.6894, 0.8468, 0.3648], ["O", 0.8812, 0.9267, 0.7198], ["N", 0.578, 0.4081, 0.1892], ["O", 0.1745, 0.3755, 0.5644], ["O", 0.8761, 0.026, 0.1555], ["O", 0.1799, 0.7617, 0.3275], ["O", 0.8813, 0.1528, 0.6381], ["O", 0.9299, 0.8562, 0.9365], ["B", 0.475, 0.3812, 0.9055], ["Ti", 0.1553, 0.442, 0.4255], ["B", 0.1367, 0.3177, 0.658], ["Ti", 0.5288, 0.0277, 0.6115], ["N", 0.1706, 0.11, 0.431], ["O", 0.358, 0.0074, 0.0398], ["B", 0.0069, 0.5896, 0.0828], ["Ti", 0.7352, 0.0286, 0.1007], ["O", 0.1161, 0.8669, 0.6939], ["B", 0.8924, 0.5947, 0.6046], ["O", 0.8926, 0.2724, 0.385], ["B", 0.2631, 0.1068, 0.5134], ["O", 0.6784, 0.6463, 0.7322], ["O", 0.6948, 0.2531, 0.3365], ["O", 0.8096, 0.4589, 0.3519], ["B", 0.8648, 0.452, 0.0193], ["Ti", 0.5754, 0.9464, 0.3237], ["O", 0.3259, 0.7718, 0.6319], ["B", 0.3652, 0.1941, 0.1559], ["O", 0.7761, 0.2469, 0.8306], ["N", 0.2698, 0.1204, 0.1901], ["Ti", 0.5189, 0.481, 0.3222], ["O", 0.4444, 0.9504, 0.7312], ["O", 0.5062, 0.9891, 0.4577], ["O", 0.9541, 0.4854, 0.0917], ["O", 0.5332, 0.1823, 0.6285], ["Ti", 0.5869, 0.7281, 0.8451], ["O", 0.632, 0.0624, 0.2283], ["O", 0.9055, 0.6991, 0.6653], ["O", 0.2155, 0.2702, 0.7356], ["B", 0.2798, 0.0133, 0.1276], ["O", 0.1037, 0.6196, 0.1423], ["Ti", 0.2678, 0.9068, 0.6932], ["B", 0.8331, 0.3478, 0.8322], ["O", 0.6533, 0.7697, 0.554], ["O", 0.478, 0.3722, 0.4219], ["O", 0.9579, 0.6674, 0.0056], ["Ti", 0.8273, 0.0266, 0.5601], ["O", 0.6806, 0.0019, 0.6249], ["O", 0.7925, 0.0978, 0.4234], ["O", 0.0406, 0.0058, 0.3092], ["O", 0.3793, 0.3761, 0.6707], ["Ti", 0.6255, 0.5835, 0.5912]]}, "structure_after_r2scan": {"lattice_angstrom": [[11.619, 0.024, 0.246], [0.024, 11.416, -0.082], [0.246, -0.082, 11.759]], "sites_fractional": [["O", 0.665, 0.2049, 0.0798], ["O", 0.5727, 0.3167, 0.8658], ["O", 0.526, 0.6449, 0.1693], ["O", 0.4954, 0.4728, 0.9722], ["B", 0.3159, 0.3302, 0.7642], ["O", 0.8678, 0.4633, 0.8798], ["O", 0.6372, 0.6677, 0.991], ["B", 0.3132, 0.2762, 0.97], ["Ti", 0.4809, 0.3185, 0.5705], ["B", 0.4077, 0.6449, 0.2047], ["O", 0.2065, 0.2312, 0.9694], ["B", 0.967, 0.8098, 0.0076], ["Ti", 0.028, 0.9878, 0.1716], ["O", 0.4727, 0.6234, 0.5979], ["B", 0.7855, 0.2179, 0.396], ["O", 0.2027, 0.9165, 0.1699], ["B", 0.1376, 0.6834, 0.4099], ["Ti", 0.6017, 0.5171, 0.0726], ["B", 0.0754, 0.0362, 0.4301], ["B", 0.8995, 0.3983, 0.3553], ["O", 0.182, 0.5837, 0.4513], ["O", 0.5327, 0.09, 0.9091], ["O", 0.3086, 0.0177, 0.5935], ["O", 0.6999, 0.8806, 0.098], ["Ti", 0.1472, 0.0995, 0.9109], ["Ti", 0.7704, 0.7755, 0.6691], ["O", 0.7632, 0.0577, 0.9359], ["N", 0.7951, 0.5688, 0.5214], ["O", 0.8271, 0.3845, 0.7022], ["O", 0.4592, 0.6898, 0.7891], ["O", 0.3335, 0.7057, 0.1414], ["B", 0.7534, 0.5311, 0.4166], ["O", 0.0061, 0.4434, 0.3584], ["Ti", 0.0028, 0.8429, 0.5883], ["Ti", 0.4305, 0.9779, 0.9022], ["N", 0.3621, 0.3389, 0.8755], ["Ti", 0.1806, 0.7474, 0.1563], ["Ti", 0.8877, 0.004, 0.8387], ["N", 0.0118, 0.2859, 0.6816], ["O", 0.5085, 0.8448, 0.9569], ["O", 0.7494, 0.4684, 0.0476], ["O", 0.6934, 0.8343, 0.8001], ["O", 0.3845, 0.2579, 0.0602], ["O", 0.2199, 0.3431, 0.3362], ["O", 0.3577, 0.1825, 0.4817], ["B", 0.4193, 0.6914, 0.6802], ["Ti", 0.2779, 0.1988, 0.3448], ["O", 0.9727, 0.48, 0.5934], ["O", 0.4425, 0.212, 0.2444], ["O", 0.0127, 0.8324, 0.1135], ["N", 0.8313, 0.8571, 0.5222], ["O", 0.6351, 0.5578, 0.4089], ["Ti", 0.6581, 0.1975, 0.9216], ["Ti", 0.5681, 0.7977, 0.091], ["O", 0.0832, 0.057, 0.0445], ["O", 0.08, 0.762, 0.4787], ["Ti", 0.6003, 0.2515, 0.2259], ["N", 0.0163, 0.1113, 0.8217], ["O", 0.5986, 0.4165, 0.6009], ["O", 0.4977, 0.8673, 0.2202], ["O", 0.3812, 0.58, 0.2967], ["B", 0.9365, 0.3827, 0.6545], ["B", 0.7271, 0.8173, 0.4722], ["O", 0.2582, 0.993, 0.8435], ["B", 0.9671, 0.1784, 0.7325], ["O", 0.0093, 0.0002, 0.5254], ["O", 0.6951, 0.8398, 0.3645], ["O", 0.8864, 0.9032, 0.7105], ["N", 0.5714, 0.413, 0.2009], ["O", 0.1724, 0.3591, 0.5684], ["O", 0.8773, 0.0396, 0.1562], ["O", 0.1453, 0.7083, 0.2966], ["O", 0.8668, 0.1255, 0.6968], ["O", 0.9392, 0.898, 0.938], ["B", 0.4787, 0.3787, 0.9011], ["Ti", 0.1355, 0.4341, 0.4388], ["B", 0.1349, 0.3069, 0.6648], ["Ti", 0.5219, 0.0217, 0.6132], ["N", 0.1831, 0.0958, 0.4416], ["O", 0.3469, 0.9948, 0.0409], ["B", 0.01, 0.6093, 0.0341], ["Ti", 0.7389, 0.0354, 0.1024], ["O", 0.1203, 0.8729, 0.6852], ["B", 0.8951, 0.5768, 0.5856], ["O", 0.885, 0.2825, 0.3833], ["B", 0.2789, 0.0958, 0.5136], ["O", 0.681, 0.6311, 0.7267], ["O", 0.6845, 0.2565, 0.3532], ["O", 0.8074, 0.4684, 0.3306], ["B", 0.8547, 0.4804, 0.9949], ["Ti", 0.5837, 0.942, 0.3238], ["O", 0.3276, 0.7627, 0.6596], ["B", 0.3679, 0.1939, 0.156], ["O", 0.7894, 0.2733, 0.8701], ["N", 0.2757, 0.1183, 0.1956], ["Ti", 0.5094, 0.4908, 0.3318], ["O", 0.4498, 0.9461, 0.7408], ["O", 0.5145, 0.9817, 0.4586], ["O", 0.951, 0.5088, 0.0536], ["O", 0.5228, 0.1775, 0.6292], ["Ti", 0.599, 0.7192, 0.8476], ["O", 0.6414, 0.065, 0.2363], ["O", 0.9163, 0.6804, 0.6457], ["O", 0.21, 0.2758, 0.7481], ["B", 0.2759, 0.007, 0.136], ["O", 0.1174, 0.63, 0.0707], ["Ti", 0.2704, 0.9065, 0.7005], ["B", 0.8225, 0.373, 0.8187], ["O", 0.6556, 0.7624, 0.5529], ["O", 0.4625, 0.3785, 0.423], ["O", 0.9541, 0.6963, 0.9753], ["Ti", 0.8216, 0.0231, 0.5731], ["O", 0.675, 0.9998, 0.6313], ["O", 0.7911, 0.1157, 0.4537], ["O", 0.0352, 0.0165, 0.324], ["O", 0.3753, 0.3749, 0.6731], ["Ti", 0.625, 0.5726, 0.5875]]}, "run_times": ["r²SCAN and HSE06 on the channel's crystal in our DFT code (8 atoms): 8 s on 16 vCPUs (Intel Xeon).", "melt, quench and vibrations of the glass with PET-MAD, 6 runs (117 atoms): 2,244 to 2,780 s each on 4 vCPUs (AMD EPYC).", "r²SCAN relaxation of the glass in our DFT code, 6 runs (117 atoms): 202 to 978 s each on 16 vCPUs (AMD EPYC, Intel Xeon).", "levels of the glass in our DFT code, once with HSE06 and twice with dielectric-dependent PBE0, 6 runs (117 atoms): 269 to 354 s each on 16 vCPUs (AMD EPYC).", "melt and quench of the insulator on the channel with PET-MAD, 10 runs (286 atoms): 1,189 to 1,949 s each on 16 vCPUs (AMD EPYC).", "r²SCAN relaxation of the stack in our DFT code, 10 runs (382 atoms): 259 to 404 s each on 16 vCPUs (AMD EPYC, Intel Xeon)."]}